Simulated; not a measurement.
{"formula": "N2O4", "space_group": "Im-3", "property": "refractive index and optical absorption", "method": {"name": "r²SCAN+rVV10 by independent particles, moved to HSE06's gap, without excitons, local fields, phonons or spin–orbit coupling", "program": "dft", "known_error": "In our tests on three crystals of molecules or rare-gas atoms the refractive index was 6 to 9% too high, partly because their relaxed cells are denser than the measured ones."}, "notes": ["The onsets rest on HSE06's gap, which is too narrow in such crystals, and leave out excitons, which lower a real edge and so take back much of that error, or reverse it. In our two tests, that gap lay 0.3 and 0.4 eV above the measured edge of absorption.", "The remaining notes are on the crystal's structure and ground state.", "In a crystal of molecules, the gap in r²SCAN+rVV10 was typically 35 to 45% narrower than by G₀W₀ in our tests."], "values": {"refractive_index_at_long_wavelengths": 1.77, "electronic_permittivity": 3.15, "refractive_index_at_589_nm": 1.82, "abbe_number": 24, "onset_of_direct_absorption_at_1_per_μm_eV": 4.41, "onset_above_band_gap_eV": 0.0, "onset_of_direct_absorption_at_10_per_μm_eV": 5.59, "direct_absorption_at_589_nm_per_μm": 0, "efficiency_of_an_ideal_solar_cell_0.5_μm_thick_by_direct_absorption_percent": 0.0}, "structure": {"cell": {"a": 7.6}, "sites": [["N", "12d", 0.3821, 0, 0], ["O", "24g", 0, 0.144, 0.3219]], "relaxed_in": "r²SCAN+rVV10", "starting_structure": "a measured one from the Crystallography Open Database"}, "ground_state": {"method": "r²SCAN+rVV10", "program": "dft", "energy_above_hull_meV_per_atom": 0, "magnetic_order": "none"}, "notes_on_the_results": {"notes": ["Every transition is moved up by 1.29 eV, which makes the least direct gap 4.41 eV, as in HSE06. That is also its band gap.", "The transition across r²SCAN+rVV10's least direct gap, at H, is weak: its Kane energy 2|p|²/m is 0.31 eV, as a mean over polarisations. Several states lie at each end, and the Kane energy is summed over those at one end. The first transition at that point whose mean Kane energy is 1 eV or more lies 1.44 eV higher.", "Up to 11 eV, the mean ε₂, smoothed by 0.1 eV, has peaks of 0.54 at 4.7 eV, 7.3 at 5.9 eV, 9.3 at 6.9 eV and 6.2 at 7.9 eV.", "The remaining notes are on the crystal's structure and ground state.", "Its volume ends 6% smaller than in the measured structure from which it began. The calculation leaves out thermal and zero-point expansion."]}, "run_times": {"this_property": ["HSE06 single point with band energies (18 atoms, 3×3×3 k-mesh, bands at 3 k-points): 10 s on 16 vCPUs (AMD EPYC).", "r²SCAN+rVV10 single point with independent-particle optics (18 atoms, 5×5×5 k-mesh, 101 bands, k·p interpolation between the k-points): 18 s on 4 vCPUs (Intel Xeon).", "r²SCAN+rVV10 single point with independent-particle optics (18 atoms, 5×5×5 k-mesh, 1 k-point for the optics, 28 empty bands): 12 s on 4 vCPUs (Intel Xeon).", "Together these used 4.7 vCPU-minutes."]}}